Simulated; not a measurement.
{"step": "RuCl2(CO)3* → RuCl2(CO)2* + CO*", "covered_by": "NH*, 8 in the cell, or 7.9 a nm²", "face": "Ru(0001)", "about": "Part of a network of reactions for the thermal atomic layer deposition of Ru on itself. The slab was cut from the crystal at rev-vdW-DF2's lattice (a = 2.711, c = 4.276 Å), and is 6.4 Å thick, with its lowest 50% of atoms held. In rev-vdW-DF2's tests of this slab with Cl, CO and an adatom, a finer k-mesh than the energies' moved an energy of adsorption by up to 0.01 eV (0.5%), a wider cell (where the site was the same) by 0.01 eV (0.6%), and more held layers by 0.07 eV (3.3%), where the percentages are of those energies' mean size.", "method": "Plane-wave PAW DFT in our DFT code. rev-vdW-DF2 made the structures and vibrations, from starts that learned potentials proposed, and r²SCAN+rVV10, optB88-vdW and RPBE are single points on those structures. optB88-vdW is close kin to rev-vdW-DF2, so their agreement shows little. RPBE has no dispersion, so it binds large fragments too weakly, to the slab and to each other. A star marks what is adsorbed. Energies are electronic, with no zero-point energy unless they say so. PET-MAD ran with D3 dispersion. The slab is Ru64, with its lowest 32 atoms held, in a cell of 1.02 nm² by 25 Å, with a dipole correction. Its k-mesh is 2×2 shifted for structures and 3×3 shifted for energies, which are extrapolated from a Gaussian smearing of 0.2 eV. Each energy had a search for lower electronic states. rev-vdW-DF2's also tested for a magnet, and the other methods have spin only where it found one. In a bond or a structure the slab's atoms are marked (s) and the layer's (l), and z is from the slab's highest atom under the layer alone. Atoms count as bonded within 1.22 times the sum of their covalent radii plus 0.1 Å, and hollows of different stacking aren't told apart. Wavenumbers are with the slab held still, so by the reduced mass the stretch of a bond to one of its atoms is too low, by up to about half where that atom is much the lighter. The layer is held still too, so the stretch of a heavy atom's bond to one of its light atoms can be several times too low. The layer's copies are spectators, and whatever the equation names is added to them. Every structure has that same count, which stay whole on the slab but are arranged anew, and its energy is taken against the layer alone, as its own search arranged it, which needn't be the lowest way. What is added can squeeze the spectators into the rest of a small cell, which can cost more than on a wide face at this coverage. Only a metal atom that is added, bare or in a complex, may bond to spectators, and not if one of its ligands is their like. Any other bond to one counts as another species, and so as another step. Whether such a layer would form, or last at a process's temperature, isn't tested here. Each reactant and product is at its lowest found, in a cell of its own with the whole layer. But RuCl2(CO)3* was sought by landing the free molecule, so a lower form may lie behind a barrier. A path may pass through such a form, and the values still count from the given one.", "the_layer_alone_in_rev-vdW-DF2": {"copies_by_their_bonds": {"N to 3 Ru": 8}}, "search": "The learned potential PET-MAD began 18 scans and 40 guesses with the bonds half made, tried tops in 80 further arrangements of the spectators, and refined the lowest. DFT tried 3 of its lowest paths, and a lower one may exist. Moves between sites, of the spectators too, are taken to be faster than the step.", "known_errors": ["Against 15 barriers of small molecules on Ru, Rh, Ir and NiAl, derived from measurements (three are those of functionals that match molecular beams, one of them RPBE), the mean absolute error was 0.41 eV (46% of the mean size) in rev-vdW-DF2, 0.50 (55%) in r²SCAN+rVV10, 0.35 (39%) in optB88-vdW and 0.16 (18%) in RPBE. On average rev-vdW-DF2 put the 7 from the gas 0.56 eV (77%) too low, the 5 splittings on the surface 0.29 eV (31%) too low and the 3 recombinations 0.28 eV (22%) too high. In rev-vdW-DF2, 29 differences between them of over 0.2 eV (0.87 on average) were 58% off, and 86% had the right sign. So rev-vdW-DF2 missed our pass mark (0.2 eV and 25%, with differences under 50% off and 85% right in sign). RPBE met it. Trends between faces are barely tested. No measured case had a halogen, a precursor or a large ligand, or was on Mo or a silicide.", "In all 26 whole reactions that were checked against tabulated enthalpies (of metal halides, carbonyls and RuO₄), all four methods put the way from the gaseous precursor to the film too far uphill, by a mean 1.6 to 1.9 eV a molecule (47% to 57% of the mean size). Their spread doesn't show this error, and how it's shared among the steps is unknown.", "That check is of clean faces. Among spectators only two values were checked, water's binding among O on Ru and CO's barrier to burning among O on Rh (with 0.44 of a layer, against the measured 0.5), and the mean absolute error was 0.18 eV (20% of the mean size) in rev-vdW-DF2, 0.33 (37%) in r²SCAN+rVV10, 0.18 (21%) in optB88-vdW and 0.27 (30%) in RPBE. These are too few for a pass.", "A lower arrangement may exist. A fragment that is no step's reactant has seldom had such a start.", "Of 161 random states and tops on covered faces, a search twice as long from another seed found one lower by over 0.1 eV for 29 (18%), by 1.12 eV at most, and only a higher one for 25. It found one for 1 of the 2 that had none.", "In 14 random cases with no spin in the narrower cells, VASP's r²SCAN+rVV10 gave the saddles' heights over their two ends within 0.008 eV of this program's on average (1.0% of their mean size), and 0.04 eV at worst."], "outcome": "The top is a saddle that was converged on DFT's forces, with a negative curvature along its mode. DFT relaxations from its two sides gave the structures before and after it. Those could stop at 0.05 eV/Å, so either may be a shelf and no true minimum.", "top_above_the_reactants_eV": {"covered": {"rev-vdW-DF2": 0.39, "r²SCAN+rVV10": 0.39, "optB88-vdW": 0.41, "RPBE": 0.47, "range": "0.08 eV, 19% of their mean size (0.02 eV without RPBE)"}, "clean": {"rev-vdW-DF2": 0.2, "r²SCAN+rVV10": 0.15, "optB88-vdW": 0.2, "RPBE": 0.19}}, "top_above_the_free_molecule_eV": {"covered": {"rev-vdW-DF2": -3.03, "r²SCAN+rVV10": -3.66, "optB88-vdW": -2.93, "RPBE": 0.02, "range": "3.68 eV, 153% of their mean size (0.73 eV without RPBE)", "signs": "too near zero to tell"}, "clean": {"rev-vdW-DF2": -4.63, "r²SCAN+rVV10": -5.22, "optB88-vdW": -4.54, "RPBE": -2.5}}, "rise_of_the_top_from_the_clean_face_eV": {"rev-vdW-DF2": 1.6, "r²SCAN+rVV10": 1.56, "optB88-vdW": 1.62, "RPBE": 2.52, "range": "0.96 eV, 53% of their mean size (0.06 eV without RPBE)", "signs": "agree"}, "entrance": "PET-MAD pressed the molecule through the layer onto the slab and lifted it off in several ways, and DFT relaxed only the highest point of the lowest one or two, with the height of its centre held and springs that keep its bonds from stretching far, which can raise it. A point whose layer then moved by over 0.8 Å is passed over, so the easiest way in may be lower. It lay 4.0 Å from the slab, and at -0.78 eV against the free molecule in rev-vdW-DF2. So no clear barrier over the gas was seen, but the potential may hide one further in.", "rates": {"about": "By transition-state theory, at kT/h over the highest in free energy of the top and the two sides, with no tunnelling, diffusion or count of equivalent paths. Where two fragments meet, a constant is per site, and is to be multiplied by both coverages. The adsorbate's atoms vibrate harmonically on a rigid slab, with imaginary modes and those under 50 cm⁻¹ raised to that, which understates the entropy of what is loosely bound. They leave out the layer's own vibrations and the entropy of its arrangements. The products apart have no energy here, so no rise to them is counted.", "°C": [200, 300, 400], "forward": {"rev-vdW-DF2_zero_point_change_to_the_top_eV": -0.03, "rev-vdW-DF2_prefactor_over_the_top_at_300_°C_per_s": "3.6e+12", "log10_rate_constant_per_s": {"rev-vdW-DF2": [8.6, 9.4, 9.9], "r²SCAN+rVV10": [8.7, 9.4, 9.9], "optB88-vdW": [8.5, 9.2, 9.7], "RPBE": [7.8, 8.7, 9.3], "range": [0.9, 0.7, 0.6], "range_without_RPBE": [0.2, 0.2, 0.2]}}, "from_the_gas": {"about": "Of an ideal gas that is trapped at every collision, and then either leaves or takes this step, on 15 sites a nm². It assumes a free way to where the path begins, which may be a ready hole in the layer, so the real chance may be orders of magnitude lower.", "collisions_per_site_and_s_at_10_Pa": [5000.0, 4600.0, 4200.0], "log10_chance_per_collision_if_the_way_in_is_free": {"rev-vdW-DF2": [0.0, 0.0, 0.0], "r²SCAN+rVV10": [0.0, 0.0, 0.0], "optB88-vdW": [0.0, 0.0, 0.0], "RPBE": [-7.0, -6.9, -6.8], "range": [7.0, 6.9, 6.8], "range_without_RPBE": [0.0, 0.0, 0.0]}}}, "in_rev-vdW-DF2": {"apart": {"RuCl2(CO)3*": "Ru to 3 Ru; C to 1 Ru (×2); Cl to 2 Ru (×2)"}, "along_the_path": {"before": {"eV_against_the_top_on_the_structures_mesh": -0.1, "parting_Ru1–C4_Å": 1.98, "bonded": "Ru to 3 Ru; C to 1 Ru (×2); Cl to 1 Ru (×2)"}, "top": {"eV_against_the_top_on_the_structures_mesh": 0.0, "parting_Ru1–C4_Å": 2.2, "bonded": "Ru to 3 Ru; C to 1 Ru; C to 2 Ru; Cl to 1 Ru (×2)"}, "after": {"eV_against_the_top_on_the_structures_mesh": -0.29, "parting_Ru1–C4_Å": 3.48, "bonded": "Ru to 3 Ru; C to 1 Ru; C to 3 Ru; Cl to 1 Ru; Cl to 2 Ru"}}, "at_the_top": {"bonds_to_the_slab_Å": {"Ru1–Ru(s)": [2.57, 2.78, 2.86], "C2–Ru(s)": [2.1], "C4–Ru(s)": [2.07, 2.36], "Cl8–Ru(s)": [2.45], "Cl9–Ru(s)": [2.48]}, "own_bonds_Å": {"Ru1–C2": 1.99, "C2–O3": 1.2, "Ru1–C4": 2.2, "C4–O5": 1.21, "Ru1–C6": 1.91, "C6–O7": 1.15, "Ru1–Cl8": 2.5, "Ru1–Cl9": 2.59}, "bader_charge_e": -1.38, "bader_charges_e": {"Ru1": 0.66, "C2": 0.72, "O3": -1.14, "C4": 0.62, "O5": -1.12, "C6": 0.95, "O7": -1.11, "Cl8": -0.48, "Cl9": -0.47}, "work_function_eV": {"the_layer_alone": 3.14, "with_it": 4.69}, "wavenumbers_cm-1": "103i 51 66 87 90 107 117 144 152 166 179 196 210 222 241 301 329 389 396 421 438 469 495 516 1620 1701 1983", "to_the_nearest_spectators_Å": ["O3–H(l) 2.37", "C4–N(l) 2.79", "C4–N(l) 2.94"], "structure_Å": "Ru1 0.00 0.00 2.11; C2 -1.99 0.04 2.03; O3 -2.90 0.10 2.80; C4 0.86 2.00 1.81; O5 1.14 2.74 2.72; C6 -0.15 0.49 3.95; O7 -0.31 0.86 5.03; Cl8 -0.32 -2.47 2.34; Cl9 2.50 -0.64 2.23; Ru(s) -1.76 -0.23 -0.03; Ru(s) -0.33 2.04 0.12; Ru(s) 0.99 -0.25 -0.25; Ru(s) 2.27 2.09 -0.07; Ru(s) -0.38 -2.56 -0.10; Ru(s) 3.57 -0.30 0.02; H(l) -4.35 -1.69 2.20; N(l) -1.74 2.84 1.23; N(l) 3.59 2.88 1.17"}}, "doubts": ["Some of these results are doubtful; see the notes after them."], "notes_on_the_results": {"doubts": ["In rev-vdW-DF2 1 of 5 starts of RuCl2(CO)3* on the clean face didn't stay as they were. The lowest of those became RuCl(CO)3* + Cl*, 0.22 eV below the given state, which may be short-lived.", "On PET-MAD 61 of 112 starts of RuCl2(CO)3* on the clean face broke up, so it may split as it lands. Its state is only the lowest that stayed whole."]}, "run_times": ["a search for a fragment's layers with the learned potential PET-MAD (104 atoms): 1,012 s on 16 vCPUs (AMD EPYC).", "anneals by molecular dynamics, and relaxations with a learned potential, and not DFT (80 atoms): 94 s on one shared H100.", "relaxations with a learned potential, and not DFT (80 atoms): 1 s on one shared H100.", "rev-vdW-DF2 relaxation of a slab in our DFT code, 5 runs (80 atoms): 38 to 83 s each on 16 vCPUs (AMD EPYC, Intel Xeon).", "rev-vdW-DF2 single point on a slab in our DFT code, with a search for lower electronic states, 4 runs (80 to 89 atoms): 22 to 275 s each on 16 vCPUs (AMD EPYC).", "a search for a fragment's poses with the learned potential PET-MAD (73 atoms): 841 s on 16 vCPUs (AMD EPYC).", "a search for a step's saddles with the learned potential PET-MAD, 2 runs (73 to 89 atoms): 889 to 927 s each on 16 vCPUs (AMD EPYC).", "a search for a fragment's poses among spectators with the learned potential PET-MAD (89 atoms): 792 s on 16 vCPUs (AMD EPYC).", "rev-vdW-DF2 search for a saddle and its ends in our DFT code, with the learned potential PET-MAD choosing the steps (89 atoms): 747 s on 16 vCPUs (AMD EPYC).", "r²SCAN+rVV10 single point on a slab in our DFT code, with a search for lower electronic states, 2 runs (80 to 89 atoms): 111 to 237 s each on 16 vCPUs (AMD EPYC, Intel Xeon).", "optB88-vdW single point on a slab in our DFT code, with a search for lower electronic states, 2 runs (80 to 89 atoms): 38 to 63 s each on 16 vCPUs (AMD EPYC).", "RPBE single point on a slab in our DFT code, with a search for lower electronic states, 2 runs (80 to 89 atoms): 38 to 60 s each on 16 vCPUs (AMD EPYC).", "rev-vdW-DF2 force constants of an adsorbate by finite differences in our DFT code, 2 runs (89 atoms): 417 to 482 s each on 16 vCPUs (AMD EPYC, Intel Xeon)."]}